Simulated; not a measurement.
{"formula": "BaZnGaF7", "space_group": "P2_1/c", "property": "dielectric response", "method": {"name": "r²SCAN perturbation theory, at 0 K", "program": "dft", "known_error": "In our tests against measurements, in r²SCAN, electronic permittivities of main-group and closed-shell compounds were typically 4% too high (65 crystals), and static ones under 20 were 4% off (85, mostly measured at room temperature)."}, "notes": ["The indices and the reflectance, at normal incidence, hold well below the gap and above the vibrations, and the polarisability is by Clausius and Mossotti's relation. A single permittivity is a mean over directions, and the single index and the reflectance follow from the mean electronic permittivity. The principal indices are listed lowest first, and the birefringence is their spread.", "Tensors have x along a and y in the plane of a and b, and a Born tensor is that of the atom at its site's listed position, with a row for each direction of the field. An element's sites are numbered in the structure's order.", "The listed frequencies are harmonic, at Γ and transverse, with each degenerate set given once. Stability away from Γ wasn't calculated.", "The remaining notes are on the crystal's structure and ground state.", "The gap of a halide in r²SCAN is typically 25 to 35% too narrow, by our tests."], "values": {"static_permittivity": 9.07, "electronic_permittivity": 2.37, "ionic_permittivity": 6.7, "refractive_index": 1.54, "principal_refractive_indices": [1.526, 1.542, 1.545], "birefringence": 0.019, "reflectance_below_the_gap": 0.045, "electronic_polarisability_Å3_per_formula_unit": 9.78, "static_permittivity_tensor": [[10.2, 0, -0.6], [0, 8.76, 0], [-0.6, 0, 8.28]], "electronic_permittivity_tensor": [[2.34, 0, 0.02], [0, 2.39, 0], [0.02, 0, 2.37]], "born_charges_e": [{"site": "Ba", "mean": 2.68, "tensor": [[2.52, -0.01, 0.06], [0, 2.81, -0.02], [0.03, -0.04, 2.7]]}, {"site": "Zn", "mean": 2.3, "tensor": [[2.26, 0.09, 0.03], [-0.04, 2.31, -0.01], [0.04, -0.07, 2.33]]}, {"site": "Ga", "mean": 3.02, "tensor": [[3.03, -0.08, 0.02], [-0.02, 3.06, 0], [0.06, -0.06, 2.98]]}, {"site": "F1", "mean": -1.15, "tensor": [[-1.27, -0.28, 0.15], [-0.26, -1.11, 0.07], [0.17, 0.11, -1.08]]}, {"site": "F2", "mean": -1.16, "tensor": [[-0.99, -0.19, -0.02], [-0.16, -1.52, -0.17], [-0.03, -0.19, -0.99]]}, {"site": "F3", "mean": -1.14, "tensor": [[-0.99, -0.11, -0.18], [-0.09, -1.49, 0.08], [-0.19, 0.06, -0.95]]}, {"site": "F4", "mean": -1.16, "tensor": [[-1.16, -0.02, -0.01], [-0.04, -1.06, -0.06], [0.01, -0.05, -1.25]]}, {"site": "F5", "mean": -1.1, "tensor": [[-0.92, -0.13, 0.22], [-0.13, -0.87, 0.08], [0.16, 0.04, -1.51]]}, {"site": "F6", "mean": -1.15, "tensor": [[-1.22, 0.25, 0.07], [0.26, -0.97, 0.17], [0.08, 0.18, -1.26]]}, {"site": "F7", "mean": -1.13, "tensor": [[-1.25, 0.3, -0.34], [0.25, -1.16, 0.01], [-0.33, 0.03, -0.98]]}], "infrared_active_frequencies_cm-1": [35, 73, 75, 85, 87, 87, 101, 111, 120, 122, 125, 129, 137, 144, 151, 157, 166, 173, 176, 187, 190, 191, 201, 209, 223, 234, 234, 237, 239, 258, 259, 275, 281, 295, 300, 304, 311, 319, 329, 336, 338, 358, 360, 379, 381, 389, 397, 411, 446, 459, 468, 500, 501, 527, 544, 551, 557], "permittivity_that_each_adds": [0.01, 0.73, 0.06, 0.51, 0.88, 0.03, 0.46, 0.04, 0.49, 0.11, 0.01, 0.07, 0.4, 0.02, 0.1, 0.13, 0.03, 0.02, 0.2, 0.04, 0.0, 0.08, 0.02, 0.22, 0.21, 0.0, 0.01, 0.15, 0.02, 0.22, 0.19, 0.0, 0.01, 0.01, 0.27, 0.14, 0.0, 0.02, 0.14, 0.07, 0.04, 0.02, 0.02, 0.09, 0.0, 0.01, 0.02, 0.04, 0.0, 0.07, 0.11, 0.01, 0.11, 0.02, 0.0, 0.0, 0.01], "other_optical_frequencies_cm-1": [56, 61, 64, 77, 88, 90, 95, 101, 105, 109, 111, 121, 126, 129, 136, 138, 141, 155, 161, 162, 170, 182, 183, 190, 197, 200, 214, 216, 238, 243, 246, 254, 258, 267, 282, 287, 299, 300, 306, 322, 323, 324, 339, 339, 357, 358, 372, 394, 398, 410, 432, 445, 463, 469, 504, 513, 515, 539, 555, 557], "highest_polar_longitudinal_frequency_cm-1": 571}, "structure": {"cell": {"a": 5.381, "b": 10.792, "c": 9.053, "beta": 94.91}, "sites": [["Ba", "4e", 0.2221, 0.1682, 0.0406], ["Zn", "4e", 0.1825, 0.5631, 0.1145], ["Ga", "4e", 0.31, 0.6204, 0.7388], ["F", "4e", 0.0152, 0.5209, 0.7254], ["F", "4e", 0.1106, 0.7329, 0.2096], ["F", "4e", 0.1509, 0.095, 0.5018], ["F", "4e", 0.2886, 0.5919, 0.5304], ["F", "4e", 0.3327, 0.6511, 0.9431], ["F", "4e", 0.4007, 0.2112, 0.7798], ["F", "4e", 0.4997, 0.5294, 0.2376]], "relaxed_in": "r²SCAN", "starting_structure": "a measured one from the Crystallography Open Database"}, "ground_state": {"method": "r²SCAN", "program": "dft", "energy_above_hull_meV_per_atom": 0, "magnetic_order": "none"}, "notes_on_the_results": {"notes": ["Of the 6.70 that the ions add to the mean permittivity, 0.88 comes from the vibration at 87 cm⁻¹ (kinetic energy 60% Ba, 21% F and 14% Zn) and 0.73 from that at 73 cm⁻¹ (62% Ba, 17% Zn and 17% F). The polar vibrations' mean frequency, weighted by what each adds and taken over inverse squares, is 115 cm⁻¹.", "The lowest optical vibration's kinetic energy is 43% Ba, 31% F, 14% Zn and 13% Ga, and the highest one's 85% F and 14% Ga.", "The structure's symmetry forbids piezoelectricity."]}, "run_times": {"this_property": ["r²SCAN DFPT Γ-point phonons, permittivity and Born charges with their ground state (40 atoms, 24 k-points, further k-points of its own for the field's response): 2.0 min on 16 vCPUs (AMD EPYC)."]}}